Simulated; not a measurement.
{"material": "amorphous SiO₂/largely crystalline HfO₂ with an oxide layer of 75% Nb and 25% Be", "family": "dipole layers between amorphous silica and largely crystalline hafnia", "design": {"dopant": "Nb", "codopant": "Be", "share": 25}, "added_cations_1e14_per_cm2": {"Be": 1.81, "Nb": 5.44}, "method": "Learned potentials made this structure. NEP89 quenched the two films, and PET-MAD relaxed them, and then, with every mass set to 25 u, melted the middle of the stack at 5000 K, held it at 3200 K for 4.5 ps, cooled it to 1400 K in 9 ps and then to 100 K, and relaxed it. r²SCAN at 500 eV (PAW, Γ point, dipole correction) then relaxed it for up to 12 steps, towards 0.12 eV/Å. Atoms tagged 0 stayed where the potentials put them, and those tagged 2 moved as one body. The undoped stacks' and crystalline oxides' values were calculated beforehand in the DFT code, with the same PAW files. A threshold shift is the vacuum step of a blank, which is the same stack with a layer of HfO₂, less this stack's.", "check_against_measurements": "This method missed its check: for six elements, differences between mean shifts were 0.32 V off, where 0.25 was allowed and predicting no change gives 0.44. That supports a large change's direction, and not its size. The other quantities are unchecked. No measured shift was compared for Be. No measured shift was compared for Nb.", "limits": "There is no silicon channel, gate metal or fixed charge, and the layer was put at the interface by hand. The potentials have no explicit long-range electrostatics. PET-MAD's energies favour large dipoles more than r²SCAN's do, so it probably exaggerates differences between layers. The slab's free faces can set its gap. The melt's height is fixed by an assumed volume for each oxide, which the added thickness mostly repeats.", "note": "This is one small glass. Its step scatters from glass to glass by 0.6 to 1.2 V, depending on the layer, so only the mean of many is a prediction. A state's shares are as the DFT code divides it among the atoms, and another division would give other shares.", "zero_of_the_shifts": "The blank only adds HfO₂ to HfO₂, which should shift nothing, yet its vacuum step lies 0.26 ± 0.05 V from that of the stack with no layer, for an unknown cause. So the zero of these shifts is unsure by about that much, and those from the blank were mostly more negative than the measured ones. This layer's mean shift is negative from the blank and positive from the stack with no layer, so the calculation doesn't show which way it moves a threshold.", "threshold_shift_of_all_cells_V": {"mean": -0.161, "standard_error": 0.064, "cells": 128, "mean_from_the_stack_with_no_layer": 0.104}, "r2SCAN": {"vacuum_step_hafnia_less_silica_eV": -1.471, "slab_gap_eV": 3.339, "highest_filled_state_shares": {"Si": 0.0, "O": 0.95, "Hf": 0.05, "Nb": 0.0, "Be": 0.0}, "lowest_empty_state_shares": {"Si": 0.0, "O": 0.33, "Hf": 0.05, "Nb": 0.62, "Be": 0.0}, "threshold_shift_V": 0.62, "largest_force_left_eV_per_angstrom": 0.105, "dopants": {"Be": {"effective_coordination_number": 3.33, "oxygen_bond_angstrom": 1.589, "share_of_its_oxygens_on_Si": 0.57, "share_of_its_oxygens_on_Hf": 0.29}, "Nb": {"effective_coordination_number": 5.07, "oxygen_bond_angstrom": 1.942, "share_of_its_oxygens_on_Si": 0.19, "share_of_its_oxygens_on_Hf": 0.62}}, "Si_O_Si_bridges": 44, "oxygens_on_one_Si": 8, "O_O_bonds": 0}, "structure_from_the_learned_potentials": {"cell_angstrom": [10.5, 10.5, 29.0], "elements": "Si O Si O O O O O O Si O O O O Si Si O Si O Si O O O O Si O Si Si O O Si O O Si Si Si O O O Si O Si O O O Si Si Si Si O O O O O O O O O O O Si Si O O Si O O Si O O O O O O O Hf Hf O O Hf O O O Hf O O Hf O Hf O O Hf O Hf O O Hf Hf O O Hf O O Hf O O O O Hf Hf Hf O O O O O Hf O Hf O O O O O O O O Hf Hf O O O Hf Hf Hf O O O O O O Hf Hf O O O Nb Nb O O Be O Nb Nb O O Nb O O O O O O O O O Nb O Be", "tags": "0001010000110101000111100111100111110110010100100001100100011101111000111121211111212121212121111122121121212222111221222221121112212212122212221111111111111111111111111", "positions_angstrom": [[9.522, 5.212, 6.298], [1.116, 10.161, 7.508], [8.882, 2.516, 6.291], [1.756, 10.284, 11.387], [2.77, 6.05, 5.466], [8.029, 2.488, 12.766], [8.828, 3.955, 5.514], [6.67, 3.954, 8.864], [2.35, 8.626, 5.583], [1.227, 9.735, 5.919], [8.335, 8.672, 12.948], [9.75, 3.117, 14.466], [7.623, 1.512, 6.024], [4.401, 8.193, 10.012], [9.323, 7.994, 6.238], [3.421, 4.428, 9.02], [2.025, 3.406, 5.203], [4.542, 7.228, 8.749], [2.175, 1.933, 7.254], [3.065, 0.524, 10.811], [8.242, 1.345, 10.322], [0.894, 1.843, 9.521], [2.89, 2.044, 11.287], [5.944, 7.46, 7.93], [6.15, 8.318, 6.55], [4.367, 10.32, 11.42], [9.571, 5.618, 10.633], [10.377, 7.297, 9.211], [2.98, 0.352, 9.199], [8.635, 5.38, 7.666], [1.447, 2.0, 5.796], [7.441, 9.329, 10.35], [6.017, 2.342, 10.869], [7.19, 9.268, 11.951], [8.885, 1.774, 13.997], [1.597, 2.825, 10.672], [1.71, 0.561, 5.076], [4.261, 3.081, 9.17], [5.914, 8.322, 12.193], [3.375, 7.465, 6.034], [9.518, 6.581, 5.455], [7.284, 1.664, 11.607], [7.717, 8.217, 6.13], [4.317, 5.736, 9.351], [3.365, 7.484, 7.659], [2.111, 4.739, 6.179], [0.618, 9.243, 11.02], [8.258, 4.146, 8.641], [6.875, 0.624, 7.19], [3.033, 4.495, 7.475], [9.944, 7.774, 7.744], [6.889, 0.29, 12.386], [0.613, 3.185, 11.898], [5.924, 9.937, 6.642], [8.842, 2.826, 7.889], [9.907, 9.935, 10.176], [4.935, 7.755, 5.579], [0.576, 4.932, 6.678], [10.242, 9.147, 5.549], [1.079, 8.142, 9.92], [8.445, 10.393, 9.642], [5.785, 2.685, 9.293], [5.98, 1.523, 8.182], [0.3, 5.749, 9.517], [4.497, 8.705, 11.526], [8.763, 4.321, 10.148], [7.904, 1.421, 15.26], [1.67, 0.915, 8.406], [10.326, 1.927, 5.919], [8.086, 10.448, 8.035], [2.18, 4.183, 10.017], [3.396, 8.147, 12.543], [8.39, 9.06, 19.86], [1.717, 5.716, 12.821], [1.355, 4.734, 23.92], [1.288, 10.279, 18.616], [8.36, 6.179, 22.39], [6.523, 9.643, 18.038], [4.601, 8.421, 16.365], [9.93, 7.883, 19.841], [2.672, 8.79, 18.092], [1.358, 1.095, 20.273], [6.603, 2.343, 21.914], [10.145, 2.32, 19.715], [1.348, 2.291, 23.857], [10.481, 8.874, 17.729], [3.104, 3.586, 23.496], [1.271, 6.325, 20.255], [6.605, 3.593, 23.5], [3.094, 6.016, 18.62], [4.858, 9.985, 23.916], [3.118, 2.242, 19.718], [10.102, 7.586, 21.899], [3.018, 7.701, 19.786], [10.396, 1.143, 18.185], [3.026, 0.835, 18.247], [5.08, 6.695, 15.772], [1.947, 7.485, 13.587], [6.608, 10.313, 22.103], [8.361, 9.991, 23.914], [6.511, 2.415, 19.786], [3.108, 5.057, 22.104], [4.954, 6.476, 20.3], [6.676, 8.071, 19.674], [10.105, 10.312, 22.093], [4.887, 1.178, 20.24], [3.103, 2.336, 21.908], [1.222, 8.902, 20.123], [4.858, 0.928, 22.394], [10.108, 8.84, 23.482], [1.356, 0.925, 22.382], [10.097, 2.34, 21.902], [1.616, 8.04, 15.47], [2.388, 3.666, 17.7], [8.292, 6.519, 20.137], [8.356, 2.298, 23.866], [4.858, 6.176, 22.393], [4.614, 3.55, 19.615], [3.11, 8.838, 23.486], [6.618, 7.591, 21.908], [3.112, 7.585, 21.904], [3.11, 10.309, 22.096], [4.852, 4.737, 23.924], [3.363, 6.214, 14.884], [5.156, 0.725, 16.402], [1.358, 7.543, 23.852], [9.822, 8.538, 14.882], [5.068, 5.244, 18.736], [8.299, 5.446, 18.066], [8.368, 7.547, 23.865], [6.607, 5.064, 22.111], [10.183, 6.485, 18.296], [8.356, 0.932, 22.388], [1.357, 6.171, 22.386], [4.441, 9.791, 17.781], [4.851, 2.294, 23.87], [8.342, 1.619, 20.287], [4.863, 7.544, 23.863], [8.357, 4.742, 23.921], [10.107, 5.058, 22.1], [4.728, 8.858, 19.629], [6.613, 8.841, 23.492], [10.104, 3.587, 23.492], [1.359, 9.985, 23.907], [8.285, 4.428, 16.466], [9.062, 7.144, 10.238], [7.949, 7.924, 14.827], [6.927, 0.566, 16.668], [7.088, 1.846, 17.98], [0.403, 8.594, 12.529], [9.806, 9.436, 13.499], [9.714, 0.48, 13.552], [1.207, 5.039, 18.773], [0.411, 4.493, 13.323], [10.153, 5.542, 14.787], [6.441, 6.682, 18.02], [0.104, 7.519, 16.446], [9.666, 5.459, 12.216], [1.282, 5.745, 16.759], [6.607, 6.625, 14.542], [6.934, 4.306, 19.104], [4.652, 4.908, 16.681], [1.977, 3.784, 14.683], [9.88, 4.115, 18.782], [1.492, 3.618, 20.009], [8.616, 7.112, 16.477], [2.695, 4.679, 16.062], [7.11, 9.337, 15.448], [9.264, 4.346, 15.362]]}, "structure_after_r2SCAN": {"cell_angstrom": [10.5, 10.5, 29.0], "elements": "Si O Si O O O O O O Si O O O O Si Si O Si O Si O O O O Si O Si Si O O Si O O Si Si Si O O O Si O Si O O O Si Si Si Si O O O O O O O O O O O Si Si O O Si O O Si O O O O O O O Hf Hf O O Hf O O O Hf O O Hf O Hf O O Hf O Hf O O Hf Hf O O Hf O O Hf O O O O Hf Hf Hf O O O O O Hf O Hf O O O O O O O O Hf Hf O O O Hf Hf Hf O O O O O O Hf Hf O O O Nb Nb O O Be O Nb Nb O O Nb O O O O O O O O O Nb O Be", "tags": "0001010000110101000111100111100111110110010100100001100100011101111000111121211111212121212121111122121121212222111221222221121112212212122212221111111111111111111111111", "positions_angstrom": [[9.522, 5.212, 6.298], [1.116, 10.161, 7.508], [8.882, 2.516, 6.291], [1.691, 10.292, 11.418], [2.77, 6.05, 5.466], [7.951, 2.466, 12.773], [8.828, 3.955, 5.514], [6.67, 3.954, 8.864], [2.35, 8.626, 5.583], [1.227, 9.735, 5.919], [8.247, 8.651, 12.895], [9.651, 3.045, 14.509], [7.623, 1.512, 6.024], [4.368, 8.202, 10.0], [9.323, 7.994, 6.238], [3.409, 4.432, 9.023], [2.025, 3.406, 5.203], [4.542, 7.228, 8.749], [2.175, 1.933, 7.254], [3.004, 0.525, 10.845], [8.203, 1.331, 10.327], [0.877, 1.845, 9.51], [2.832, 2.047, 11.314], [5.944, 7.46, 7.93], [6.15, 8.318, 6.55], [4.289, 10.3, 11.463], [9.554, 5.621, 10.62], [10.361, 7.303, 9.216], [2.955, 0.349, 9.231], [8.635, 5.38, 7.666], [1.447, 2.0, 5.796], [7.384, 9.321, 10.307], [5.978, 2.344, 10.858], [7.112, 9.255, 11.899], [8.786, 1.729, 14.004], [1.554, 2.836, 10.67], [1.71, 0.561, 5.076], [4.246, 3.083, 9.161], [5.844, 8.309, 12.174], [3.375, 7.465, 6.034], [9.518, 6.581, 5.455], [7.23, 1.651, 11.597], [7.717, 8.217, 6.13], [4.318, 5.735, 9.351], [3.365, 7.484, 7.659], [2.111, 4.739, 6.179], [0.57, 9.235, 11.048], [8.258, 4.146, 8.641], [6.875, 0.624, 7.19], [3.033, 4.495, 7.475], [9.944, 7.774, 7.744], [6.814, 0.272, 12.35], [0.542, 3.193, 11.874], [5.924, 9.937, 6.642], [8.842, 2.826, 7.889], [9.863, 9.924, 10.196], [4.935, 7.755, 5.579], [0.576, 4.932, 6.678], [10.242, 9.147, 5.549], [1.05, 8.155, 9.938], [8.416, 10.386, 9.64], [5.769, 2.692, 9.28], [5.98, 1.523, 8.182], [0.299, 5.759, 9.525], [4.419, 8.686, 11.524], [8.77, 4.31, 10.142], [7.767, 1.392, 15.239], [1.67, 0.915, 8.406], [10.326, 1.927, 5.919], [8.086, 10.448, 8.035], [2.167, 4.184, 10.02], [3.318, 8.087, 12.517], [8.066, 9.287, 19.796], [1.634, 5.682, 12.892], [1.022, 5.005, 23.859], [0.98, 10.505, 18.539], [8.027, 6.45, 22.329], [6.222, 9.738, 17.941], [4.284, 8.523, 16.287], [9.612, 8.119, 19.775], [2.332, 8.968, 18.007], [1.054, 1.331, 20.193], [6.27, 2.615, 21.853], [9.821, 2.523, 19.654], [1.015, 2.562, 23.796], [10.175, 9.067, 17.669], [2.771, 3.858, 23.435], [0.975, 6.569, 20.218], [6.272, 3.865, 23.44], [2.788, 6.226, 18.571], [4.525, 10.256, 23.856], [2.799, 2.476, 19.623], [9.769, 7.857, 21.838], [2.704, 7.932, 19.716], [10.065, 1.347, 18.127], [2.735, 1.014, 18.166], [4.932, 6.789, 15.892], [1.895, 7.453, 13.614], [6.275, 10.584, 22.042], [8.028, 10.262, 23.853], [6.18, 2.583, 19.716], [2.775, 5.329, 22.044], [4.651, 6.733, 20.238], [6.365, 8.278, 19.581], [9.771, 10.584, 22.032], [4.55, 1.386, 20.171], [2.77, 2.608, 21.848], [0.902, 9.146, 20.057], [4.525, 1.199, 22.333], [9.775, 9.111, 23.422], [1.023, 1.196, 22.321], [9.764, 2.611, 21.842], [1.402, 8.081, 15.457], [2.192, 3.788, 17.824], [7.956, 6.756, 20.026], [8.023, 2.569, 23.805], [4.525, 6.447, 22.332], [4.324, 3.776, 19.723], [2.776, 9.11, 23.426], [6.285, 7.863, 21.847], [2.778, 7.856, 21.843], [2.777, 10.58, 22.035], [4.519, 5.008, 23.864], [3.181, 6.263, 14.976], [4.902, 0.771, 16.206], [1.024, 7.814, 23.791], [9.616, 8.575, 14.876], [4.789, 5.402, 18.767], [8.05, 5.563, 17.965], [8.034, 7.819, 23.804], [6.274, 5.335, 22.05], [9.943, 6.665, 18.284], [8.023, 1.203, 22.327], [1.024, 6.442, 22.325], [4.111, 9.939, 17.647], [4.518, 2.565, 23.809], [8.019, 1.831, 20.223], [4.53, 7.815, 23.802], [8.024, 5.013, 23.86], [9.774, 5.329, 22.039], [4.408, 9.075, 19.515], [6.28, 9.112, 23.432], [9.77, 3.859, 23.431], [1.026, 10.256, 23.846], [8.09, 4.446, 16.438], [9.033, 7.14, 10.215], [7.73, 7.947, 14.75], [6.65, 0.636, 16.592], [6.663, 1.939, 17.903], [0.338, 8.575, 12.548], [9.7, 9.4, 13.474], [9.606, 0.444, 13.531], [0.941, 5.24, 18.788], [0.299, 4.462, 13.346], [9.922, 5.475, 14.716], [6.106, 6.826, 17.878], [-0.112, 7.664, 16.451], [9.627, 5.475, 12.2], [0.982, 5.778, 16.727], [6.378, 6.65, 14.569], [6.645, 4.464, 19.019], [4.414, 4.978, 16.764], [1.822, 3.804, 14.771], [9.604, 4.307, 18.736], [1.154, 3.848, 20.04], [8.415, 7.144, 16.418], [2.483, 4.77, 16.122], [6.886, 9.343, 15.405], [9.082, 4.291, 15.337]]}, "run_times": ["melt and quench of 2 cells with the learned potential PET-MAD, 64 runs (169 atoms): 3,645 to 6,798 s each on 4 vCPUs (AMD EPYC).", "r²SCAN relaxation, 128 runs (169 atoms): 113 to 1,267 s each on 16 vCPUs (AMD EPYC, Intel Xeon).", "HSE06 single point, 4 runs (169 atoms): 490 to 841 s each on 16 vCPUs (AMD EPYC, Intel Xeon)."]}